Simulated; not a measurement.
{"material": "5 layers of InSe, stacked as AbbA BccB CaaC BccB AbbA", "series": ["5 layers of InSe: the stacking changes"], "method": "Plane-wave PAW DFT in VASP, with static nuclei and a dipole correction, for a free-standing stack. It's relaxed in r²SCAN+rVV10 at 380 eV and 9×9 k-points, and again in each of rev-vdW-DF2, optB86b-vdW and LDA, on that method's own lattice. The lattice is the lone layer's. HSE06-D3(BJ) gives single points on the r²SCAN+rVV10 structures, at 350 eV and 6×6 k-points. Levels are generalised Kohn–Sham ones, on the mesh and the lines of symmetry, or for HSE06 on its mesh and at the main method's edges and valleys. Spin–orbit coupling is left out unless it's named, and starts with spin were tried in r²SCAN+rVV10. Each layer's type of structure is assumed, and it may never have been made in that form. The stacking is chosen, and keeps its threefold symmetry. It needn't be the lowest. The FFT grids are set by hand, so that compared runs share them, and VASP warns wherever one is under its accurate size.", "definitions": "A stacking's letters are its planes' sites from the bottom, with capitals for the anions and a space between layers. Two layers are parallel if the sites run the same way from the first plane of each to its second. The binding energy is against the layers alone on the same lattice, per area of one interface, and a spacing is between the facing planes of atoms. The potential's step is the electrostatic potential in the vacuum above less that below, and so is positive where the dipole points up. An electron's vacuum level is that much higher below than above. The polarisation is the dipole per area, which is ε₀ times the step. The moved electrons are those that cross the middle of a gap as the layers are put together.", "known_errors": ["Against measurements, r²SCAN+rVV10's mean absolute error, as a share of their mean, is 16% for the steps of BN's and four dichalcogenides' parallel stacks of 2 to 6 layers (chiefly Wang et al., arXiv:2108.07659, and Cao et al., arXiv:2407.20303; 14 values, mostly too low; 18% in changes between like cases, with 13 of 16 the right way; mark met); 0.3% for hexagonal layers' lattice constants, against their bulk crystals' (11 values, mostly too high; 2.2% in changes between like cases, with 53 of 53 the right way; mark met); 1.6% for the distances between layers' middles, against their bulk crystals' (13 values, mostly too high; 3.4% in changes between like cases, with 67 of 67 the right way; mark met). The marks are our own, and were set beforehand.", "r²SCAN+rVV10's steps are 10% off measured ones in bilayers and 20% in thicker stacks, for BN and dichalcogenides. It puts MoS₂'s above those of WS₂, MoSe₂ and WSe₂, where the one study of all four puts it lowest.", "The LDA has no long-range dispersion. Its binding energies in an early sample of bilayers differ from r²SCAN+rVV10's by 34% (144 cases, mostly below, and 50% at worst).", "Band edges and gaps weren't checked against measurements. These methods' gaps, HSE06's included, are usually under a free layer's quasiparticle gap."], "layers": [{"layer": "InSe", "structure": "of GaSe's type", "r²SCAN+rVV10": {"own_lattice_constant_A": 4.005, "strain_percent": 0.0, "size_of_its_own_step_V": 0.0}}], "each_layer_against_the_one_below": ["parallel", "parallel", "parallel", "parallel"], "lattice_constant_A": {"r²SCAN+rVV10": 4.005, "rev-vdW-DF2": 4.035, "optB86b-vdW": 4.022, "LDA": 3.951}, "binding_energy_meV_per_A2": {"r²SCAN+rVV10": 14.89, "LDA": 10.2}, "spacings_from_the_bottom_A": {"r²SCAN+rVV10": [3.124, 3.114, 3.114, 3.124], "rev-vdW-DF2": [3.013, 3.008, 3.008, 3.013], "optB86b-vdW": [3.01, 3.007, 3.007, 3.01], "LDA": [2.869, 2.87, 2.87, 2.869]}, "potential's_step_mV": {"r²SCAN+rVV10": 0.0, "rev-vdW-DF2": 0.0, "optB86b-vdW": 0.0, "LDA": 0.0, "HSE06-D3(BJ)": 0.0}, "methods_agree_on_its_sign": "too small to tell", "polarisation_pC_per_m": {"r²SCAN+rVV10": 0.0, "rev-vdW-DF2": 0.0, "optB86b-vdW": 0.0, "LDA": 0.0, "HSE06-D3(BJ)": 0.0}, "rise_of_the_mean_potential_at_the_atoms_from_each_layer_to_the_next_mV": {"r²SCAN+rVV10": [13.0, -0.7, 0.7, -13.0], "rev-vdW-DF2": [12.5, -7.2, 7.2, -12.5], "rev-vdW-DF2 with spin–orbit coupling": [12.4, -7.3, 7.3, -12.4], "optB86b-vdW": [11.2, -7.7, 7.7, -11.2], "LDA": [6.2, -13.3, 13.3, -6.2], "HSE06": [14.0, 0.9, -0.9, -14.0]}, "electrons_moved_up_across_each_gap_1e12_per_cm2": {"r²SCAN+rVV10": [0.19, 0.31, -0.31, -0.19]}, "gap_eV": {"r²SCAN+rVV10": 1.096, "rev-vdW-DF2": 0.514, "rev-vdW-DF2 with spin–orbit coupling": 0.499, "optB86b-vdW": 0.588, "LDA": 0.581, "HSE06": 1.426}, "valence_and_conduction_edges_against_the_vacuum_above_eV": {"r²SCAN+rVV10": [-5.676, -4.581], "rev-vdW-DF2": [-5.581, -5.067], "rev-vdW-DF2 with spin–orbit coupling": [-5.557, -5.058], "optB86b-vdW": [-5.553, -4.964], "LDA": [-5.482, -4.9], "HSE06": [-5.882, -4.456]}, "their_places": {"r²SCAN+rVV10": ["0.11 of the way from Γ to K, with 10%, 25%, 32%, 25% and 10% on the layers from the bottom", "Γ, with 13%, 23%, 28%, 23% and 13% on the layers from the bottom"], "rev-vdW-DF2 with spin–orbit coupling": ["0.12 of the way from Γ to K, with 12%, 24%, 29%, 24% and 12% on the layers from the bottom", "Γ, with 17%, 21%, 24%, 21% and 17% on the layers from the bottom"], "HSE06": ["0.09 of the way from Γ to M, with 10%, 25%, 31%, 25% and 10% on the layers from the bottom", "Γ, with 12%, 23%, 29%, 23% and 12% on the layers from the bottom"]}, "r²SCAN+rVV10_structure": {"cell_A": [[3.4685, -2.0026, 0.0], [3.4685, 2.0026, 0.0], [0.0, 0.0, 54.0]], "fractional_positions": {"Se": "0.0000 0.0000 0.1370; 0.0000 0.0000 0.2360; 0.3333 0.3333 0.2939; 0.3333 0.3333 0.3928; 0.6667 0.6667 0.4505; 0.6667 0.6667 0.5495; 0.3333 0.3333 0.6072; 0.3333 0.3333 0.7061; 0.0000 0.0000 0.7640; 0.0000 0.0000 0.8630", "In": "0.3333 0.3333 0.1607; 0.3333 0.3333 0.2123; 0.6667 0.6667 0.3175; 0.6667 0.6667 0.3692; 0.0000 0.0000 0.4742; 0.0000 0.0000 0.5258; 0.6667 0.6667 0.6308; 0.6667 0.6667 0.6825; 0.3333 0.3333 0.7877; 0.3333 0.3333 0.8393"}}, "run_times": ["r²SCAN+rVV10 relaxation in VASP, 3 runs (4 atoms): 139 to 314 s each on 8 vCPUs (AMD EPYC, Intel Xeon).", "r²SCAN+rVV10 relaxation in VASP (20 atoms): 1,934 s on 32 vCPUs (AMD EPYC).", "r²SCAN+rVV10 single point and bands in VASP (20 atoms): 1,749 s on 32 vCPUs (AMD EPYC).", "rev-vdW-DF2 relaxation in VASP, 2 runs (4 atoms): 170 to 180 s each on 8 vCPUs (AMD EPYC, Intel Xeon).", "rev-vdW-DF2 relaxation in VASP (20 atoms): 738 s on 16 vCPUs (AMD EPYC).", "rev-vdW-DF2 single point and bands in VASP (20 atoms): 506 s on 32 vCPUs (AMD EPYC).", "rev-vdW-DF2 single point and bands with spin–orbit coupling in VASP (20 atoms): 3,387 s on 32 vCPUs (AMD EPYC).", "optB86b-vdW relaxation in VASP, 2 runs (4 atoms): 99 to 178 s each on 8 vCPUs (AMD EPYC, Intel Xeon).", "optB86b-vdW relaxation in VASP (20 atoms): 1,100 s on 16 vCPUs (AMD EPYC).", "optB86b-vdW single point and bands in VASP (20 atoms): 446 s on 32 vCPUs (AMD EPYC).", "LDA relaxation in VASP, 2 runs (4 atoms): 37 to 49 s each on 8 vCPUs (AMD EPYC, Intel Xeon).", "LDA relaxation in VASP (20 atoms): 701 s on 16 vCPUs (AMD EPYC).", "LDA single point and bands in VASP (20 atoms): 474 s on 32 vCPUs (AMD EPYC).", "r²SCAN+rVV10 single points with spin in VASP (20 atoms): 1,692 s on 32 vCPUs (AMD EPYC).", "r²SCAN+rVV10 single points of the layers, together and alone, in VASP (20 atoms): 989 s on 32 vCPUs (AMD EPYC).", "HSE06-D3(BJ) single point in VASP (20 atoms): 2,575 s on 32 vCPUs (AMD EPYC)."]}